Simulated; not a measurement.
{"step": "CH3C(C)C(CH2)CH3* + O* → CH3C(CH2)C(C)CH2* + OH*", "face": "Ru(10-15)", "about": "Part of a network of reactions for the thermal atomic layer deposition of Ru on itself. The slab was cut from the crystal at rev-vdW-DF2's lattice (a = 2.711, c = 4.276 Å), and is 7.2 Å thick, with its lowest 50% of atoms held. It has narrow (0001) terraces, between steps of both close-packed sorts. In rev-vdW-DF2's tests of this slab with Cl, CO and an adatom, a finer k-mesh than the energies' moved an energy of adsorption by up to 0.01 eV (0.6%), a wider cell (where the site was the same) by 0.01 eV (0.6%), and more held layers by 0.13 eV (7.0%), where the percentages are of those energies' mean size.", "method": "Plane-wave PAW DFT in our DFT code. rev-vdW-DF2 made the structures and vibrations, from starts that learned potentials proposed, and r²SCAN+rVV10, optB88-vdW and RPBE are single points on those structures. optB88-vdW is close kin to rev-vdW-DF2, so their agreement shows little, and RPBE has no dispersion, so it binds large fragments too weakly. A star marks what is adsorbed. Each fragment is alone in its cell on a clean face, where a film that grows is crowded and rough. Energies are electronic, with no zero-point energy unless they say so. The slab is Ru80, with its lowest 40 atoms held, in a cell of 1.35 nm² by 25 Å, with a dipole correction. Its k-mesh is 2×2 shifted for structures and 3×3 for energies, which are extrapolated from a Gaussian smearing of 0.2 eV. Each energy had a search for lower electronic states. rev-vdW-DF2's also tested for a magnet, and the other methods have spin only where it found one. Wavenumbers are with the slab held still, so by the reduced mass the stretch of a bond to one of its atoms is too low, by up to about half where that atom is much the lighter. Reactants and products are each at their lowest found, and apart, from runs that aren't among those timed here. Atoms count as bonded within 1.22 times the sum of their covalent radii plus 0.1 Å, and hollows of different stacking aren't told apart.", "search": "The learned potential PET-MAD began 18 scans and 40 guesses with the bonds half made, and refined the lowest, which it also tried at 24 other places. Another learned potential climbed from 32 copies of the lowest tops. DFT tried 2 of the lowest paths, and a lower one may exist. Moves between sites and conformers are taken to be faster than the step. One calculator jumped between all these structures, which is the likely cause of any warning on its trajectory's energy.", "known_errors": ["Against 15 barriers of small molecules on Ru, Rh, Ir and NiAl, derived from measurements (three are those of functionals that match molecular beams, one of them RPBE), the mean absolute error was 0.41 eV (46% of the mean size) in rev-vdW-DF2, 0.50 (55%) in r²SCAN+rVV10, 0.35 (39%) in optB88-vdW and 0.16 (18%) in RPBE. On average rev-vdW-DF2 put the 7 from the gas 0.56 eV (77%) too low, the 5 splittings on the surface 0.29 eV (31%) too low and the 3 recombinations 0.28 eV (22%) too high. In rev-vdW-DF2, 29 differences between them of over 0.2 eV (0.87 on average) were 58% off, and 86% had the right sign. So rev-vdW-DF2 missed our pass mark (0.2 eV and 25%, with differences under 50% off and 85% right in sign). RPBE met it. Trends between faces are barely tested. No measured case had a halogen, a precursor or a large ligand, or was on Mo or a silicide.", "A random 162 steps were searched again on PET-MAD alone, about three times as hard and from another seed. In rev-vdW-DF2 its top was over 0.1 eV lower (about 14% of a typical barrier) in 24, and that much higher in 11. Only 10 of the lower ones were converged saddles that lead to the products, and those were at most 0.5 eV lower.", "As a test of the program alone, VASP made r²SCAN+rVV10 single points on the same structures for 1099 steps of smaller fragments without spin. Its barriers differed from our DFT code's by a mean 0.004 eV (0.6% of their mean size), and by at most 0.03."], "outcome": "The top is a saddle that was converged on DFT's forces, with a negative curvature along its mode. DFT relaxations from its two sides gave the structures before and after it. Those could stop at 0.05 eV/Å, so either may be a shelf and no true minimum.", "top_above_the_reactants_eV": {"rev-vdW-DF2": 1.34, "r²SCAN+rVV10": 1.48, "optB88-vdW": 1.3, "RPBE": 1.28, "range": "0.20 eV, 15% of their mean size (0.18 eV without RPBE)"}, "reaction_energy_eV": {"rev-vdW-DF2": -0.05, "r²SCAN+rVV10": -0.03, "optB88-vdW": -0.07, "RPBE": -0.1, "range": "0.07 eV, of values near zero (0.04 eV without RPBE)", "signs": "too near zero to tell"}, "rates": {"about": "By transition-state theory, at kT/h over the highest in free energy of the top and the two sides, with no tunnelling, diffusion or count of equivalent paths. Where two fragments meet, a constant is per site, and is to be multiplied by both coverages. The adsorbate's atoms vibrate harmonically on a rigid slab, with imaginary modes and those under 50 cm⁻¹ raised to that, which understates the entropy of what is loosely bound.", "°C": [200, 300, 400], "forward": {"rev-vdW-DF2_zero_point_change_to_the_top_eV": -0.11, "rev-vdW-DF2_prefactor_over_the_top_at_300_°C_per_s": "4.1e+12", "log10_rate_constant_per_s": {"rev-vdW-DF2": [-0.5, 1.8, 3.4], "r²SCAN+rVV10": [-2.0, 0.6, 2.4], "optB88-vdW": [-0.1, 2.2, 3.8], "RPBE": [0.1, 2.3, 3.9], "range": [2.1, 1.7, 1.5], "range_without_RPBE": [1.9, 1.6, 1.4]}}, "backward": {"rev-vdW-DF2_zero_point_change_to_the_top_eV": -0.12, "rev-vdW-DF2_prefactor_over_the_top_at_300_°C_per_s": "3.6e+12", "log10_rate_constant_per_s": {"rev-vdW-DF2": [-1.1, 1.3, 3.0], "r²SCAN+rVV10": [-2.4, 0.3, 2.1], "optB88-vdW": [-0.8, 1.6, 3.2], "RPBE": [-0.9, 1.4, 3.1], "range": [1.6, 1.3, 1.1], "range_without_RPBE": [1.6, 1.3, 1.1]}}}, "in_rev-vdW-DF2": {"apart": {"CH3C(C)C(CH2)CH3*": "C to 3 Ru; C to 1 Ru (×2); C to 2 Ru", "O*": "O to 2 Ru", "CH3C(CH2)C(C)CH2*": "C to 3 Ru; C to 2 Ru; C to 1 Ru (×3)", "OH*": "O to 2 Ru"}, "along_the_path": {"before": {"eV_against_the_top_on_the_structures_mesh": -0.9, "parting_C3–H6_Å": 1.1, "forming_H6–O15_Å": 2.49, "bonded": "C to 3 Ru; C to 1 Ru (×3); O to 2 Ru"}, "top": {"eV_against_the_top_on_the_structures_mesh": 0.0, "parting_C3–H6_Å": 1.43, "forming_H6–O15_Å": 1.2, "bonded": "C to 3 Ru; C to 1 Ru (×2); O to 2 Ru"}, "after": {"eV_against_the_top_on_the_structures_mesh": -0.36, "parting_C3–H6_Å": 2.43, "forming_H6–O15_Å": 0.98, "bonded": "C to 3 Ru; C to 1 Ru; C to 2 Ru; O to 2 Ru"}}, "at_the_top": {"bonds_to_the_slab_Å": {"C1–Ru(s)": [2.03, 2.04, 2.09], "C7–Ru(s)": [2.21], "C8–Ru(s)": [2.2], "O15–Ru(s)": [2.01, 2.01]}, "own_bonds_Å": {"C1–C2": 1.46, "C2–C3": 1.42, "C2–C7": 1.48, "C7–C8": 1.46, "C7–C11": 1.51, "H6–O15": 1.2}, "bader_charge_e": -1.33, "bader_charges_e": {"C1": -0.51, "C2": -0.01, "C3": -0.16, "C7": -0.11, "C8": -0.22, "C11": 0.03, "O15": -0.95}, "work_function_eV": {"clean": 4.87, "with_it": 4.58}, "d_band_centre_of_the_bonded_atoms_when_clean_eV": -1.43, "largest_move_of_a_slab_atom_Å": 0.13, "wavenumbers_cm-1": "1403i 78 128 136 183 238 246 265 321 328 365 389 419 435 532 564 578 597 621 688 734 867 923 942 978 985 1007 1137 1178 1205 1260 1270 1326 1356 1384 1432 1435 1438 2910 2940 2990 2994 3027 3031 3087", "structure_Å": "C1 0.00 0.00 0.02; C2 0.59 -0.08 1.35; C3 0.36 -1.22 2.17; H4 -0.47 -1.86 1.88; H5 0.53 -1.11 3.25; H6 1.47 -2.04 1.82; C7 1.50 1.00 1.79; C8 1.21 2.40 1.51; H9 1.66 3.10 2.23; H10 0.20 2.66 1.19; C11 2.41 0.72 2.97; H12 2.88 -0.27 2.91; H13 1.83 0.76 3.91; H14 3.20 1.48 3.04; O15 2.51 -2.44 1.37; Ru(s) 0.22 1.38 -1.47; Ru(s) 0.53 -1.36 -1.47; Ru(s) -1.91 -0.23 -0.64; Ru(s) 2.53 1.60 -0.07; Ru(s) 3.02 -3.75 -0.06; Ru(s) 2.88 -1.12 -0.10"}}, "run_times": ["a search for a fragment's poses with the learned potential PET-MAD (94 atoms): 896 s on 16 vCPUs (AMD EPYC).", "a search for a step's saddles with the learned potential PET-MAD (95 atoms): 893 s on 16 vCPUs (Intel Xeon).", "rev-vdW-DF2 search for a saddle and its ends in our DFT code, with the learned potential PET-MAD choosing the steps (95 atoms): 829 s on 16 vCPUs (AMD EPYC).", "rev-vdW-DF2 relaxation of a slab in our DFT code (80 atoms): 45 s on 16 vCPUs (AMD EPYC).", "rev-vdW-DF2 single point on a slab in our DFT code, with a search for lower electronic states, 3 runs (80 to 95 atoms): 31 to 437 s each on 16 vCPUs (AMD EPYC).", "r²SCAN+rVV10 single point on a slab in our DFT code, with a search for lower electronic states, 2 runs (80 to 95 atoms): 170 to 748 s each on 16 vCPUs (AMD EPYC, Intel Xeon).", "optB88-vdW single point on a slab in our DFT code, with a search for lower electronic states, 2 runs (80 to 95 atoms): 45 to 67 s each on 16 vCPUs (AMD EPYC).", "RPBE single point on a slab in our DFT code, with a search for lower electronic states, 2 runs (80 to 95 atoms): 39 to 73 s each on 16 vCPUs (AMD EPYC).", "searches for saddles and their ends with a learned potential, and not DFT (95 atoms): 18 s on one shared H100.", "rev-vdW-DF2 force constants of an adsorbate by finite differences in our DFT code, 3 runs (95 atoms): 615 to 995 s each on 16 vCPUs (AMD EPYC, Intel Xeon)."]}